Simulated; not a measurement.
{"formula": "Ag3Zn4Al4", "space_group": "P-1", "property": "Bader charges", "method": {"name": "r²SCAN, with Bader's analysis of the density", "program": "our DFT code", "known_error": "In our tests on over 100 crystals, our DFT code's and VASP's mean charges of an element differed by 0.01 e in the median, and by about 0.3 e at most, in perchlorates, where our DFT code's match a calculation with all the electrons."}, "notes": ["Sites are numbered by element in the order of the structure's list, and are given only where an element's atoms differ by 0.05 e or more.", "A Bader charge is not an oxidation state: in a salt it's usually smaller, and in an alloy it also counts how the atoms share the space.", "Our own script averages the atoms' charges, and gives any maximum of the density on a bond between two like atoms of a non-metal or metalloid to those atoms.", "Electrons between the atoms, as in an electride, count as an atom's unless the density has a maximum there."], "structure": {"cell": {"a": 4.846, "b": 6.352, "c": 6.447, "alpha": 111.98, "beta": 105.69, "gamma": 95.01}, "sites": [["Ag", "1a", 0, 0, 0], ["Ag", "2i", 0.1004, 0.8079, 0.3672], ["Zn", "2i", 0.1928, 0.64, 0.7314], ["Zn", "2i", 0.4588, 0.0958, 0.8209], ["Al", "2i", 0.2755, 0.4478, 0.0887], ["Al", "2i", 0.3555, 0.2722, 0.4536]], "relaxed_in": "r²SCAN", "starting_structure": "a calculated one from the Alexandria database"}, "values": {"mean_charges_e": {"Ag": -0.74, "Zn": -0.16, "Al": 0.71}, "charges_of_unlike_sites_e": {"Ag1": -0.69, "Ag2": -0.76, "Zn1": -0.2, "Zn2": -0.11}, "mean_basin_volumes_Å3": {"Ag": 19.9, "Zn": 15.5, "Al": 12.9}}, "ground_state": {"method": "r²SCAN", "program": "our DFT code", "energy_above_hull_meV_per_atom": 59, "magnetic_order": "none"}, "run_times": {"this_property": ["Our DFT code, r²SCAN single point with Bader charges (11 atoms, 560 k-points): 27 s on 16 vCPUs (AMD EPYC)."]}}